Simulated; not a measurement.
{"formula": "HgCd2NpO6", "space_group": "R3", "property": "relaxed structure and formation energy", "method": {"name": "r²SCAN", "program": "dft", "known_error": "On compounds of Pa to Cm in our tests, with or without rVV10, it missed over 50 measured formation enthalpies by 0.07 to 0.08 eV per atom and 147 volumes by 2.2% on average."}, "notes": ["A learned potential took the relaxation's first steps, and DFT finished it. No distortion of lower symmetry was looked for, except any that an order of spins or orbitals brings, so the crystal may be unstable against one.", "The values with spin–orbit coupling rest on a further run, with no atom moved and the spins started along c. All the others leave it out. With Pa to Cm we haven't tested the coupling's effect on the formation energy against measurement, and it can differ much between functionals and between programs.", "The hull is built from a list of measured and predicted phases of these elements, in the same method. Most of those were relaxed by a learned potential and then loosely by DFT, which in a few left the potential's cell as it was.", "In our tests the cohesive energies of Th to Cm missed by up to 1 eV per atom.", "A label such as Cd1 counts that element's sites, in the structure's order.", "Our list of phases has no other structure of this formula, so none was compared.", "A partly filled 5f shell has several states in r²SCAN, and a calculation can end in one that is up to 0.1 eV per atom above the lowest, with another gap and another ranking of the magnetic orders.", "The moments on neptunium are the spins alone, without the orbital moment, which opposes the spin and is usually as large or larger. The real moments on neptunium, and their order, may be quite different, or they may vanish.", "Neptunium has no stable isotope, so this crystal is radioactive.", "Its gap is called direct or indirect in the zone of the magnetic cell, which is twice as large as the crystal's primitive cell and folds its bands. r²SCAN puts the filled 5f levels of neptunium too high and the empty ones too low, so the real gap may be much wider than r²SCAN's, as it was by 1.5 to 2 eV in our tests of three dioxides.", "With spin–orbit coupling a gap in r²SCAN is usually too narrow, so it needn't be nearer the real one than the gap without.", "r²SCAN can choose the wrong magnetic order, or give one to a crystal that really has none."], "structure": {"cell": {"a": 5.717, "c": 15.08}, "sites": [["Hg", "3a", 0, 0, 0], ["Cd", "3a", 0, 0, 0.2148], ["Cd", "3a", 0, 0, 0.7253], ["Np", "3a", 0, 0, 0.5118], ["O", "9b", 0.0068, 0.721, 0.599], ["O", "9b", 0.0378, 0.3415, 0.1076]], "relaxed_in": "r²SCAN", "before_relaxation": {"source": "a calculated one from the Alexandria database", "space_group": "R3", "cell": {"a": 5.782, "c": 15.363}, "sites": [["Hg", "3a", 0, 0, 0], ["Cd", "3a", 0, 0, 0.2134], ["Cd", "3a", 0, 0, 0.724], ["Np", "3a", 0, 0, 0.5115], ["O", "9b", 0.008, 0.722, 0.5973], ["O", "9b", 0.0394, 0.3449, 0.1072]]}}, "values": {"formation_energy_eV_per_atom": -1.76, "energy_above_hull_meV_per_atom": 68, "cohesive_energy_eV_per_atom": 4.16, "band_gap_eV": 1.78, "gap_is_direct": false, "least_direct_gap_eV": 1.81, "density_g_per_cm3": 8.85, "volume_Å3_per_atom": 14.23, "magnetic_order": "antiferromagnetic", "kind_of_order_is_decided_in_this_method": true, "net_moment_μB_per_formula_unit": 0.0, "formation_energy_with_spin_orbit_eV_per_atom": -1.783, "band_gap_with_spin_orbit_eV": 1.62, "dimensions_of_bonding": 3, "is_polar": true, "nearest_neighbours_Å": {"Np–O": 2.08, "Cd–O": 2.22, "Hg–O": 2.28}, "neighbours": {"Hg": "6 O (3 at 2.28 and 3 at 2.46 Å) [HgO₆ octahedron, angles 81 to 102°]", "Cd1": "6 O (3 at 2.23 and 3 at 2.46 Å) [CdO₆ octahedron, uneven bonds, angles 76 to 109°]", "Cd2": "6 O (3 at 2.22 and 3 at 2.50 Å) [CdO₆ octahedron, uneven bonds, angles 68 to 110°]", "Np": "6 O at 2.08 Å [NpO₆ octahedron, angles 84 to 96°]", "O1": "1 Np at 2.08 Å, 2 Cd at 2.23 and 2.50 Å and 1 Hg at 2.28 Å", "O2": "1 Np at 2.08 Å, 2 Cd at 2.22 and 2.46 Å and 1 Hg at 2.46 Å"}, "shortest_distances_of_other_pairs_Å": {"Cd–Np": 3.22, "Hg–Cd": 3.24}, "lowest_mixture_of_other_formulas": [{"formula": "CdNpO4", "space_group": "Cmmm", "share_of_atoms": 0.6, "formation_energy_eV_per_atom": -2.478, "structure_is_by_analogy": true}, {"formula": "HgCdO2", "space_group": "C2/m", "share_of_atoms": 0.4, "formation_energy_eV_per_atom": -0.853, "structure_is_from": "the Materials Project"}], "energy_above_that_mixture_meV_per_atom": 68}, "notes_on_the_results": {"notes": ["The lowest orders that were compared lie within 1 meV per magnetic atom of each other, so in this method the crystal would order only below about 10 K, if at all, unless other pairs of spins couple more strongly.", "Through its 6 O, Hg shares a face with 1 Cd, edges with 3 Cd, and corners with 3 Cd and 6 Np. Through its 6 O, Cd1 shares a face with 1 Hg, edges with 3 Np, and corners with 3 Hg and 6 Cd (Cd–O–Cd 120 to 128°). Through its 6 O, Cd2 shares a face with 1 Np, edges with 3 Hg, and corners with 6 Cd (Cd–O–Cd 120 to 128°) and 3 Np. Through its 6 O, Np shares a face with 1 Cd, edges with 3 Cd, and corners with 6 Hg and 3 Cd.", "The formation energy is relative to solid Hg, hcp Cd, α-Np and O₂ molecules."]}, "run_times": {"relaxation_and_ground_state": ["The learned potential PET-OMat, first guess at the structure, which DFT may not use (10 atoms): 17 s on 4 vCPUs (AMD EPYC).", "r²SCAN single point, 5 runs: from 5 s (10 atoms, 50 k-points, light settings) to 48 s (20 atoms, 25 k-points, spin-polarised, light settings) on 4 vCPUs (Intel Xeon), summing to 2.4 min.", "r²SCAN single point, 8 runs (spin-polarised): from 10 s (10 atoms, 320 k-points) to 3.0 min (20 atoms, 160 k-points) on 16 vCPUs, summing to 6.2 min.", "r²SCAN relaxation (10 atoms, 4×4×4 k-mesh, spin-polarised, 7 steps): 19 s on 16 vCPUs (AMD EPYC).", "r²SCAN single point with band energies, 3 runs (20 atoms, spin-polarised): from 20 s (24 k-points, bands at 14 k-points) to 4.4 min (160 k-points, bands at 131 k-points) on 16 vCPUs, summing to 8.1 min.", "r²SCAN+SOC single point with band energies, 2 runs (20 atoms, 24 k-points): 2.9 min (bands at 14 k-points) and 32 min (with a search for the band edges over many further k-points) on 16 vCPUs (Intel Xeon).", "Together these used 13 vCPU-hours."]}}